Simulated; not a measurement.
{"formula": "LaMg2SnGe", "space_group": "I4mm", "property": "plasma frequency and Fermi velocity", "method": {"name": "r²SCAN", "program": "The DFT code and BoltzTraP2 26.3.1", "known_error": "In our tests on 28 metals, its plasma frequencies missed the measured ones by 13% in the median and were mostly too high, most of all in the magnets Fe and FeSn, at 1.7 and 2.6 times the measured."}, "notes": ["BoltzTraP2 interpolated the bands from 387 irreducible k-points. The sums over the Fermi surface are at 300 K, without spin–orbit coupling. The plasma frequency is Drude's, unscreened. All electrons are taken to have one mean free path λ, which isn't calculated. Correlations that make electrons heavier are left out."], "structure": {"cell": {"a": 4.479, "c": 12.239}, "sites": [["La", "2a", 0, 0, 0], ["Mg", "4b", 0, 0.5, 0.24], ["Sn", "2a", 0, 0, 0.3884], ["Ge", "2a", 0, 0, 0.611]], "relaxed_in": "r²SCAN", "starting_structure": "a calculated one from the Open Quantum Materials Database"}, "values": {"plasma_frequency_eV": 4.48, "rms_fermi_velocity_1e5_m_per_s": 6.35, "resistivity_times_mean_free_path_1e-16_ohm_m2": 16.4, "lowest_plasma_frequency_eV": 3.42, "highest_plasma_frequency_eV": 6.06, "resistivity_times_mean_free_path_along_best_axis_1e-16_ohm_m2": 9.57, "resistivity_times_mean_free_path_along_worst_axis_1e-16_ohm_m2": 25.3}, "ground_state": {"method": "r²SCAN", "program": "dft", "energy_above_hull_meV_per_atom": 44, "magnetic_order": "none"}, "notes_on_the_results": {"notes": ["The plasma frequency is 3.42 eV in the ab plane and 6.06 along c, with a root mean square of 4.48. On their own k-mesh, these sums have 0.47 states per eV and atom at the Fermi level.", "The resistivity times λ is 25.3 × 10⁻¹⁶ Ω m² in the ab plane and 9.57 along c, with a harmonic mean of 16.4."]}, "run_times": {"this_property": ["r²SCAN single point with band energies, 4 runs (5 atoms, 400 k-points): from 13 s (bands at 65 k-points) to 30 s (bands at 320 k-points) on 4 vCPUs (AMD EPYC), summing to 88 s.", "r²SCAN single point with band energies (5 atoms, 400 k-points, bands at 387 k-points): 9 s on 16 vCPUs (AMD EPYC).", "BoltzTraP2, band interpolation and Boltzmann transport, 3 runs (5 atoms, 5 bands): from 6 s (65 irreducible k-points) to 7 s (387 irreducible k-points) on 4 vCPUs (Intel Xeon), summing to 20 s.", "Together these used 9.6 vCPU-minutes."]}}